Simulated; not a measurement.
{"formula": "Ca2PdSnO6", "space_group": "P2_1/c", "property": "electric field gradients and quadrupole couplings", "method": {"name": "r²SCAN", "program": "dft", "known_error": "In our tests on 74 crystals, 83 quadrupole couplings of various elements lay typically 10% from the measured ones, and within 25% four times in five, though small ones can be far off."}, "notes": ["The gradients are for atoms at rest. Vzz is the tensor's principal value of largest size. A coupling is the size of eQVzz/h, for the isotope's tabulated quadrupole moment Q (Stone, IAEA, INDC(NDS)-0833, 2021). A site's number counts its element's sites in the structure's order.", "Spin–orbit coupling is left out, which can move the gradients at and beside Sn. In our tests it moved some heavy elements' by next to nothing, and Bi's in Bi₂Se₃ by over half.", "The remaining notes are on the crystal's structure and ground state.", "The gap of an oxide of Zn, Cd, In or tetravalent Sn in r²SCAN is often half the real one."], "caution": "Some of these results are doubtful; see the notes after them.", "values": {"sites": {"Ca": {"Vzz_1e21_V_per_m2": -2.63, "asymmetry": 0.26, "isotope": "43Ca", "quadrupole_coupling_size_MHz": 2.59, "highest_NQR_line_MHz": 0.552}, "Pd": {"Vzz_1e21_V_per_m2": null}, "Sn": {"Vzz_1e21_V_per_m2": -2.13, "asymmetry": 0.31}, "O1": {"Vzz_1e21_V_per_m2": 13.9, "asymmetry": 0.18, "Vzz_axis": "towards a neighbouring Pd", "isotope": "17O", "quadrupole_coupling_size_MHz": 8.63, "highest_NQR_line_MHz": 2.57}, "O2": {"Vzz_1e21_V_per_m2": 13.9, "asymmetry": 0.19, "Vzz_axis": "towards a neighbouring Pd", "isotope": "17O", "quadrupole_coupling_size_MHz": 8.6, "highest_NQR_line_MHz": 2.56}, "O3": {"Vzz_1e21_V_per_m2": 13.8, "asymmetry": 0.33, "Vzz_axis": "towards a neighbouring Pd", "isotope": "17O", "quadrupole_coupling_size_MHz": 8.57, "highest_NQR_line_MHz": 2.52}}}, "structure": {"cell": {"a": 5.449, "b": 5.621, "c": 9.441, "beta": 124.65}, "sites": [["Ca", "4e", 0.2328, 0.0581, 0.749], ["Pd", "2a", 0, 0, 0], ["Sn", "2d", 0.5, 0, 0.5], ["O", "4e", 0.1408, 0.2035, 0.4462], ["O", "4e", 0.2443, 0.7001, 0.4455], ["O", "4e", 0.3508, 0.0365, 0.2466]], "relaxed_in": "r²SCAN", "starting_structure": "a calculated one from the Alexandria database"}, "ground_state": {"method": "r²SCAN", "program": "dft", "energy_above_hull_meV_per_atom": 35, "magnetic_order": "none"}, "notes_on_the_results": {"notes": ["In 10²¹ V/m², Vzz comes out as +0.31 (asymmetry 0.92) at Pd. That isn't given as a value, since it's what is left of large parts that cancel, on which our codes have disagreed.", "By Löwdin's projections, O1's p orbital along the axis of Vzz holds 1.45 electrons, and the two across it 1.78 each on average; O2's p orbital along the axis of Vzz holds 1.45 electrons, and the two across it 1.78 each on average; O3's p orbital along the axis of Vzz holds 1.45 electrons, and the two across it 1.78 each on average. These counts move charge from anions to cations, so they compare only between sites with like neighbours, and to about 0.03 electron. In our tests such counts followed large changes of a gradient, but not always those of about 10%.", "Where the asymmetry is near 1, Vzz's sign and axis say little."]}, "run_times": {"this_property": ["r²SCAN single point with electric field gradients (20 atoms, 160 k-points): 9 s on 16 vCPUs (AMD EPYC).", "r²SCAN single point (20 atoms, 160 k-points): 13 s on 16 vCPUs (AMD EPYC).", "Together these used 5.9 vCPU-minutes."]}}